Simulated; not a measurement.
{"formula": "Y5MgSe6", "space_group": "C2/m", "property": "Bader charges", "method": {"name": "r²SCAN, with Bader's analysis of the density", "program": "our DFT code", "known_error": "In our tests on over 100 crystals, our DFT code's and VASP's mean charges of an element differed by 0.01 e in the median, and by about 0.3 e at most, in perchlorates, where our DFT code's match a calculation with all the electrons."}, "notes": ["A Bader charge is not an oxidation state: in a salt it's usually smaller, and in an alloy it also counts how the atoms share the space.", "Our own script averages the atoms' charges, and gives any maximum of the density on a bond between two like atoms of a non-metal or metalloid to those atoms.", "Electrons between the atoms, as in an electride, count as an atom's unless the density has a maximum there."], "structure": {"cell": {"a": 6.988, "b": 12.188, "c": 6.995, "beta": 109.5}, "sites": [["Y", "2a", 0, 0, 0], ["Y", "4g", 0, 0.3282, 0], ["Y", "4h", 0, 0.1672, 0.5], ["Mg", "2d", 0, 0.5, 0.5], ["Se", "4i", 0.2636, 0, 0.7419], ["Se", "8j", 0.2394, 0.3408, 0.7412]], "relaxed_in": "r²SCAN", "starting_structure": "a calculated one from the Alexandria database"}, "values": {"mean_charges_e": {"Y": 1.68, "Mg": 1.68, "Se": -1.68}, "mean_basin_volumes_Å3": {"Y": 16.3, "Mg": 6.1, "Se": 32.2}}, "ground_state": {"method": "r²SCAN", "program": "our DFT code", "energy_above_hull_meV_per_atom": 80, "magnetic_order": "none"}, "run_times": {"this_property": ["Our DFT code, r²SCAN single point with Bader charges (12 atoms, 288 k-points): 22 s on 16 vCPUs (Intel Xeon)."]}}